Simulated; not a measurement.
{"step": "2 NH* → NH2* + N*", "face": "TiN(100)", "about": "Part of a network of reactions for the thermal atomic layer deposition of TiN on itself. The slab was cut from the crystal at rev-vdW-DF2's lattice (a = 4.230 Å), and is 6.4 Å thick, with its lowest 50% of atoms held and N and Ti outermost. In rev-vdW-DF2 it had the lowest surface energy of 6 endings with the film's own formula, of 6 low-index faces that aren't polar, each in its smallest cell. In rev-vdW-DF2's tests of this slab with Cl, CO and an adatom, a finer k-mesh than the energies' moved an energy of adsorption by up to 0.03 eV (1.4%), a wider cell (where the site was the same) by 0.010 eV (0.5%), and more held layers by 0.12 eV (6.2%), where the percentages are of those energies' mean size. Its low work function can bring the program's warning of density in the vacuum, but 7.5 Å more vacuum moved the energies of NH₃, NH₂ and Br by under 0.001 eV (0.1% of their binding). Vibrations are taken on a rigid slab, so by the reduced mass the stretch of a bond to one of its N, other than H's, can be a quarter or more too low.", "method": "Plane-wave PAW DFT in our DFT code. rev-vdW-DF2 made the structures and vibrations, from starts that learned potentials proposed, and r²SCAN+rVV10, optB88-vdW and RPBE are single points on those structures. optB88-vdW is close kin to rev-vdW-DF2, so their agreement shows little, and RPBE has no dispersion, so it binds large fragments too weakly. A star marks what is adsorbed. Each fragment is alone in its cell on a clean face, where a film that grows is crowded and rough. Energies are electronic, with no zero-point energy unless they say so. The slab is Ti48N48, with its lowest 48 atoms held, in a cell of 1.07 nm² by 22.5 Å, with a dipole correction. Its k-mesh is 2×2 shifted for structures and 3×3 for energies, which are extrapolated from a Gaussian smearing of 0.2 eV. Each energy had a search for lower electronic states. rev-vdW-DF2's also tested for a magnet, and the other methods have spin only where it found one. Wavenumbers are with the slab held still, so by the reduced mass the stretch of a bond to one of its atoms is too low, by up to about half where that atom is much the lighter. Reactants and products are each at their lowest found, and apart, from runs that aren't among those timed here. Atoms count as bonded within 1.22 times the sum of their covalent radii plus 0.1 Å, and hollows of different stacking aren't told apart.", "search": "The learned potential PET-MAD began 18 scans and 40 guesses with the bonds half made, and refined the lowest, which it also tried at 24 other places. Another learned potential climbed from 32 copies of the lowest tops. DFT tried 1 of the lowest paths, and a lower one may exist. Moves between sites and conformers are taken to be faster than the step. One calculator jumped between all these structures, which is the likely cause of any warning on its trajectory's energy.", "known_errors": ["Against 15 barriers of small molecules on Ru, Rh, Ir and NiAl, derived from measurements (three are those of functionals that match molecular beams, one of them RPBE), the mean absolute error was 0.41 eV (46% of the mean size) in rev-vdW-DF2, 0.50 (55%) in r²SCAN+rVV10, 0.35 (39%) in optB88-vdW and 0.16 (18%) in RPBE. On average rev-vdW-DF2 put the 7 from the gas 0.56 eV (77%) too low, the 5 splittings on the surface 0.29 eV (31%) too low and the 3 recombinations 0.28 eV (22%) too high. In rev-vdW-DF2, 29 differences between them of over 0.2 eV (0.87 on average) were 58% off, and 86% had the right sign. So rev-vdW-DF2 missed our pass mark (0.2 eV and 25%, with differences under 50% off and 85% right in sign). RPBE met it. Trends between faces are barely tested. No measured case had a halogen, a precursor or a large ligand, or was on Mo or a silicide.", "A random 162 steps were searched again on PET-MAD alone, about three times as hard and from another seed. In rev-vdW-DF2 its top was over 0.1 eV lower (about 14% of a typical barrier) in 24, and that much higher in 11. Only 10 of the lower ones were converged saddles that lead to the products, and those were at most 0.5 eV lower.", "As a test of the program alone, VASP made r²SCAN+rVV10 single points on the same structures for 1099 steps of smaller fragments without spin. Its barriers differed from our DFT code's by a mean 0.004 eV (0.6% of their mean size), and by at most 0.03."], "outcome": "The top is a saddle that was converged on DFT's forces, with a negative curvature along its mode. DFT relaxations from its two sides gave the structures before and after it. Those could stop at 0.05 eV/Å, so either may be a shelf and no true minimum.", "top_above_the_reactants_eV": {"rev-vdW-DF2": 1.02, "r²SCAN+rVV10": 1.25, "optB88-vdW": 1.26, "RPBE": 1.52, "range": "0.50 eV, 40% of their mean size (0.24 eV without RPBE)"}, "reaction_energy_eV": {"rev-vdW-DF2": 0.26, "r²SCAN+rVV10": 0.46, "optB88-vdW": 0.47, "RPBE": 0.64, "range": "0.38 eV, 83% of their mean size (0.21 eV without RPBE)", "signs": "agree"}, "rates": {"about": "By transition-state theory, at kT/h over the highest in free energy of the top and the two sides, with no tunnelling, diffusion or count of equivalent paths. Where two fragments meet, a constant is per site, and is to be multiplied by both coverages. The adsorbate's atoms vibrate harmonically on a rigid slab, with imaginary modes and those under 50 cm⁻¹ raised to that, which understates the entropy of what is loosely bound.", "°C": [200, 300, 400], "forward": {"rev-vdW-DF2_zero_point_change_to_the_top_eV": -0.07, "rev-vdW-DF2_prefactor_over_the_top_at_300_°C_per_s": "1.1e+12", "log10_rate_constant_per_s": {"rev-vdW-DF2": [1.9, 3.6, 4.9], "r²SCAN+rVV10": [-0.5, 1.6, 3.2], "optB88-vdW": [-0.6, 1.5, 3.1], "RPBE": [-3.4, -0.7, 1.2], "range": [5.3, 4.3, 3.7], "range_without_RPBE": [2.5, 2.1, 1.8]}}, "backward": {"rev-vdW-DF2_zero_point_change_to_the_top_eV": -0.11, "rev-vdW-DF2_prefactor_over_the_top_at_300_°C_per_s": "2.0e+12", "log10_rate_constant_per_s": {"rev-vdW-DF2": [5.4, 6.6, 7.4], "r²SCAN+rVV10": [5.0, 6.3, 7.2], "optB88-vdW": [5.1, 6.3, 7.2], "RPBE": [4.1, 5.6, 6.6], "range": [1.3, 1.0, 0.8], "range_without_RPBE": [0.4, 0.3, 0.2]}}}, "in_rev-vdW-DF2": {"apart": {"NH*": "N to 1 Ti", "NH2*": "N to 1 Ti", "N*": "N to 1 N and 2 Ti"}, "along_the_path": {"before": {"eV_against_the_top_on_the_structures_mesh": -0.33, "parting_N3–H4_Å": 1.03, "forming_N1–H4_Å": 2.27, "bonded": "N to 1 Ti; N to 1 N and 2 Ti"}, "top": {"eV_against_the_top_on_the_structures_mesh": 0.0, "parting_N3–H4_Å": 1.25, "forming_N1–H4_Å": 1.39, "bonded": "N to 1 Ti; N to 1 N and 2 Ti"}, "after": {"eV_against_the_top_on_the_structures_mesh": -0.76, "parting_N3–H4_Å": 2.39, "forming_N1–H4_Å": 1.02, "bonded": "N to 1 Ti; N to 1 N and 2 Ti"}}, "at_the_top": {"bonds_to_the_slab_Å": {"N1–Ti(s)": [1.81], "N3–N(s)": [1.43], "N3–Ti(s)": [2.09, 2.11]}, "own_bonds_Å": {"N1–H2": 1.02, "N3–H4": 1.25}, "bader_charge_e": -1.28, "bader_charges_e": {"N1": -1.23, "H2": 0.35, "N3": -0.85, "H4": 0.45}, "work_function_eV": {"clean": 3.17, "with_it": 3.53}, "d_band_centre_of_the_bonded_atoms_when_clean_eV": 0.79, "largest_move_of_a_slab_atom_Å": 0.48, "wavenumbers_cm-1": "1335i 167 277 351 372 581 637 678 687 1108 1619 3454", "structure_Å": "N1 0.00 0.00 2.07; H2 0.20 -0.22 3.05; N3 -1.02 2.14 1.15; H4 -0.57 1.26 1.90; Ti(s) 0.05 -0.44 0.32; Ti(s) -0.86 3.85 -0.05; Ti(s) -2.53 1.33 -0.07; N(s) -0.37 1.71 -0.05"}}, "run_times": ["a search for a fragment's poses with the learned potential PET-MAD (98 atoms): 66 s on 16 vCPUs (Intel Xeon).", "a search for a step's saddles with the learned potential PET-MAD (100 atoms): 535 s on 16 vCPUs (AMD EPYC).", "rev-vdW-DF2 search for a saddle and its ends in our DFT code, with the learned potential PET-MAD choosing the steps (100 atoms): 250 s on 16 vCPUs (AMD EPYC).", "rev-vdW-DF2 relaxation of a slab in our DFT code (96 atoms): 72 s on 16 vCPUs (Intel Xeon).", "rev-vdW-DF2 single point on a slab in our DFT code, with a search for lower electronic states, 3 runs (96 to 100 atoms): 50 to 317 s each on 16 vCPUs (AMD EPYC, Intel Xeon).", "r²SCAN+rVV10 single point on a slab in our DFT code, with a search for lower electronic states, 2 runs (96 to 100 atoms): 131 to 526 s each on 16 vCPUs (AMD EPYC, Intel Xeon).", "optB88-vdW single point on a slab in our DFT code, with a search for lower electronic states, 2 runs (96 to 100 atoms): 105 to 173 s each on 16 vCPUs (Intel Xeon).", "RPBE single point on a slab in our DFT code, with a search for lower electronic states, 2 runs (96 to 100 atoms): 46 to 47 s each on 16 vCPUs (AMD EPYC, Intel Xeon).", "searches for saddles and their ends with a learned potential, and not DFT (100 atoms): 17 s on one shared H100.", "rev-vdW-DF2 force constants of an adsorbate by finite differences in our DFT code (100 atoms): 273 s on 16 vCPUs (AMD EPYC)."]}